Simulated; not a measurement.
{"formula": "Ba3Sc2NbO9", "space_group": "P-3m1", "property": "magnetic ordering temperature, exchange couplings and magnons", "method": {"name": "r²SCAN linear response, with a classical Monte Carlo", "program": "The DFT code and UppASD 6.0.2"}, "notes": ["These values belong to the calculated collinear order, which may well not be the real one, and another order would have others.", "The spins are turned slightly, with all the electrons free to relax, and the energy is mapped on E = −Σ J e·e over pairs of unit vectors, so a positive J favours parallel spins.", "The Curie–Weiss temperature is much rougher than an ordering temperature, and can have the wrong sign where couplings compete.", "A coupling's neighbours are the number of such pairs that an atom of its first site has, on average.", "An element's sites are numbered as they come in the structure.", "The remaining notes are on the crystal's structure and ground state.", "r²SCAN can give a metal moments that are too large, or that the real one lacks, and can choose the wrong order."], "caution": "Some of these results are doubtful; see the notes after them.", "structure": {"cell": {"a": 5.844, "c": 7.2}, "sites": [["Ba", "1a", 0, 0, 0], ["Ba", "2d", "1/3", "2/3", 0.33], ["Sc", "2d", "1/3", "2/3", 0.8316], ["Nb", "1b", 0, 0, 0.5], ["O", "3e", 0.5, 0, 0], ["O", "6i", 0.1614, 0.8386, 0.6594]], "relaxed_in": "r²SCAN", "starting_structure": "a calculated one from the Alexandria database"}, "values": {"curie_temperature_K": 134, "mean_field_temperature_K": 222, "curie_weiss_temperature_K": 222, "model_keeps_the_order": true, "magnon_bandwidth_meV": 612, "spin_wave_stiffness_meV_Å2": 715, "exchange_stiffness_pJ_per_m": 1.3, "mean_spins_with_what_they_induce_μB": {"O1": 0.33}, "chief_couplings": [{"pair": "O1–O1", "distance_Å": 2.92, "neighbours": 4, "J_meV": 12.4}, {"pair": "O1–O1", "distance_Å": 5.06, "neighbours": 4, "J_meV": -3.7}, {"pair": "O1–O1", "distance_Å": 5.84, "neighbours": 4, "J_meV": 4.9}, {"pair": "O1–O1", "distance_Å": 5.84, "neighbours": 2, "J_meV": 1.3}, {"pair": "O1–O1", "distance_Å": 7.73, "neighbours": 8, "J_meV": -0.6}, {"pair": "O1–O1", "distance_Å": 8.77, "neighbours": 4, "J_meV": 1.1}, {"pair": "O1–O1", "distance_Å": 8.8, "neighbours": 4, "J_meV": 0.4}, {"pair": "O1–O1", "distance_Å": 8.8, "neighbours": 4, "J_meV": 0.01}]}, "ground_state": {"method": "r²SCAN", "program": "dft", "energy_above_hull_meV_per_atom": 32, "magnetic_order": "ferromagnetic", "kind_of_order_is_decided_in_this_method": false}, "notes_on_the_results": {"notes": ["No d or f shell in it has a moment of over 0.25 μB, so the model takes the atoms with the largest moments for its spins. Such moments needn't act as rigid spins, so its temperatures may be far off.", "An oxide or a halide without a gap is often a false metal, whose couplings can be far from the real crystal's.", "In this calculation it is a metal.", "All of one atom's couplings add up to: O1 +57.3 meV. The model fades them out between 12 and 24 Å, and each sum is of the faded ones, though the chief couplings are given whole.", "In the model this order is stable against every small turn, so no spiral, canting or other order lies lower.", "Moments this small change their size as they turn, which the model leaves out, so the temperatures may be wrong by a factor of two or more.", "The magnons are from linear spin-wave theory without anisotropy. Their stiffness is the geometric mean of three principal values that run from 320 to 1100 meV Å². The higher magnons would be broadened by the electrons' spin flips. The model holds these small moments at a fixed size, so its magnons may be far off.", "The response is on a k-mesh of 525 points, with a smearing of 0.1 eV.", "A metal's distant couplings converge slowly. In our test on 142 metals of up to 16 atoms, by the force theorem, a k-mesh 1.5 times as fine, with the couplings faded out by 36 Å, changed the mean-field temperature by a median 1%. It changed those stiffnesses and magnon speeds that we would give as values by a median 3%, and one in ten by over 14%, and it reversed the order's stability against small turns in 9 of the metals.", "The remaining notes are on the crystal's structure and ground state.", "The magnetic order is undecided, since the lowest states are too close to rank with confidence.", "The ground state's Fermi level lies about 0.2 eV below a gap of about 3.3 eV, with 1 hole between them for every 15 atoms. The crystal's carriers and moments are those of holes in its anions' p bands. A functional without exact exchange spreads such holes too far, and so can a hybrid on the same symmetric structure. A real crystal would probably trap them, on single anions or in bonds between two, and not be a magnetic metal."]}, "run_times": {"this_property": ["r²SCAN single point (15 atoms, 100 k-points, spin-polarised, light settings): 16 s on 4 vCPUs (AMD EPYC).", "r²SCAN single point with exchange couplings (15 atoms, 525 k-points, spin-polarised): 5.2 min on 8 vCPUs (Intel Xeon).", "UppASD, classical Heisenberg Monte Carlo temperature scan with the model's ground state and spin waves (3 spins and 1,245 couplings per cell, supercells of some thousands of spins): 4.8 min on 2 vCPUs (AMD EPYC).", "Together these used 53 vCPU-minutes."]}}